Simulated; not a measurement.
{"film": "amorphous In–Ga–Zn oxide (In:Ga:Zn = 1:1:4)", "defect": "a doubly ionised oxygen vacancy", "series": "Oxygen vacancies in whole cells of amorphous In–Ga–Zn oxides, from film to film", "method": "Plane-wave PAW DFT in our DFT code, at the one k-point (¼, ¼, ¼) and at the film's own fixed lattice. r²SCAN found the structures, with the middle of a smooth cutoff at 330 eV in the searches and then at 540 eV. HSE06, DD-PBE0 and HISS are single points at those structures, at 510 eV. DD-PBE0 has 1/ε∞ = 0.272 of exact exchange, by the film's calculated ε∞, and HISS is a double range-separated hybrid. An even number of electrons was relaxed without spin, and then tested for a lower magnetic state in r²SCAN, but not in the hybrids. \"HSE06, relaxed\" has each structure converged again in HSE06. The search alone was at the k-point (½, ½, ½). A site is named by the metals about its O in the perfect film. A vacancy's site is the O's place that is left over when all O are matched to those by the least movement. The vacancy was relaxed at every O, and again with each near O halfway into it. Further starts came from a learned potential, which relaxed nine hard shakes at every O, and annealed the 16 lowest sites for 16 ps at up to 900 K. The neutral vacancy was relaxed at every O and about the lowest ionised forms, with metals drawn together, but had no anneal of its own, which may raise the level. A neutral form counts only if it keeps its electrons, though one that gives them to the conduction band may lie lower. A minimum or a hop wasn't kept if its atoms that move over 0.5 Å (16 or more, for a neutral form) form a chain across the cell, and so join their own images. A glass can relax for good when it's disturbed. So at low or limiting minima the defect was undone and the film relaxed, and any gain of over 0.05 eV was added back there, and at each minimum that is nearer to that film than to the first. That test can miss a gain, so a low site may still owe some of its depth to one. It can also find a gain that a form hadn't taken, which puts that form too high. A vacancy's O was put back in its own place and in other holes, 24 of them for the lowest sites. A minimum's chain across the cell was counted from the first film. But once the search had ended, up to two refused minima of charge +2 were tested further, if they lay over 0.05 eV under the lowest and had no chain as counted from a film that had relaxed for good. Each was kept if it stayed that low after more tests for a gain, and also after allowing for its change against plain vacancies in a cell four times as large. A gain that those tests found was also added back at any kept minimum that is nearer to its film than to every earlier one. The table's energies are r²SCAN single points at 540 eV on the search's structures. An O's lowest minimum may also be one that the search for hops came upon, and the low sites were searched hardest. The cell's lowest were relaxed again at 540 eV. A linear fit of ours, of the hybrids' energies to interatomic distances, then picked any further minima of charge +2 that a hybrid might put under the lowest, and up to three of those were converged too. One was passed over if it lay in another relaxed film, or if its own or a neighbour's undoing showed a gain in r²SCAN, or by that fit one of over half its depth in a hybrid. No value is the fit's. A formation energy has the Fermi level at the same method's conduction edge, with the atoms at rest, counts O from ½O₂ and H from ½H₂, and has Kumagai and Oba's correction for a charge's images, as the mean over the cell's converged structures at that charge. The level is the Fermi level at which the lowest forms that were found at the two charges tie, wherever they lie in the cell. It's counted from that edge, so one in the gap is negative. Lengths, charges and harmonic wavenumbers are r²SCAN's. In, Ga and Zn count as bonded to O within 2.65, 2.35 and 2.5 Å, and to H within 2.45, 2.2 and 2.25. A bond to O is broken or made if it passes that by 0.15 Å on both sides.", "film's_making": "The film is modelled by 6 cubic, periodic and stoichiometric cells of 156 atoms, with no surface and no hydrogen of their own. A learned potential cooled each from a melt, at 10 K/ps from 1,900 to 700 K, at no pressure. 2 more of this film's cells were dropped for beginning to crystallise. r²SCAN relaxed the cells to zero pressure, though a cube keeps a shear stress of about 1 GPa, and aged them: it put a vacancy (neutral, and +2) or a proton at each O, or a hydride beside each metal atom, relaxed, undid that and relaxed again, and kept any form that was over 0.04 eV lower with no O–O or metal–metal bond. A wider search can still find lower ones. A sputtered or ALD film isn't made so, and its structure may differ.", "known_errors": "In six cells of different compositions, r²SCAN's search for the ionised vacancy went on with more starts at every O, about 65% more hops and a longer anneal at 1,000 K, which lowered the lowest site in two, by 0.05 and 0.15 eV (2 and 10% of the long-range barrier). None of those cells was of lowered density. A minimum that is nearer to several relaxed films than to the first takes the greatest of their gains, which may be too much. At the search's own sites every method takes r²SCAN's gain, which the lowest has in about a third of the cells. Some of a site's depth in a hybrid may be a gain of the film's that r²SCAN lacks. The remaining tests were of defects at single sites in such films. Forms in five compositions were relaxed again in cells eight times as large, in r²SCAN at the lower cutoff and with no new search. Some bare vacancies then gave their electrons to the band, and fell by 0.4 to 1.5 eV (30% of r²SCAN's gap or more), so the small cell can hold forms that a film wouldn't. They were all three neutral ones whose filled level lay within 0.3 eV of the conduction edge, three of 13 from there to 0.7, and seven of nine at +1 within 0.6, but none of 13 deeper forms. With electrons kept at the defect, 39 levels moved by 0.05 eV (root mean square; 4% of that gap), and 81 formation energies by 0.06, but 20 others, in which more than five atoms move over 0.5 Å, by 0.18 (15%). At the same structures, 16 r²SCAN levels differed in VASP by 0.04 eV, and 40 formation energies by 0.07 (root mean squares; 3 and 5% of the gap). From each method's conduction edge, 29 levels lay on average 0.57 eV higher in r²SCAN than in the RPA with G₀W₀'s edge, and 0.40 higher in HSE06 (19 and 14% of G₀W₀'s gap). DD-PBE0's and HISS's differed from the RPA's by 2 and 5% of it (root mean squares), though their gaps are 17% wider.", "lab_check": "We found no measured thermodynamic level or formation energy of this defect in an amorphous film, so those and their trends with composition are unchecked. In crystalline ZnO, each method makes the vacancy deep, with no stable +1 charge, as is observed. Its filled level's depth there was 32% (1.0 eV) less than its absorption peak's energy in HSE06, which misses our bar of 0.8 eV, and 9 to 11% less in DD-PBE0 and HISS. With no bar set, 53 neutral vacancies' filled levels in amorphous InGaZnO₄ were compared with the mean optical depths of states in two sorts of transistor, which were put down to vacancies only by comparison with DFT. On average HSE06's were 17 and 31% too shallow, DD-PBE0's 36 and 13% too deep, and HISS's within 15%. HSE06's gap of amorphous InGaZnO₄ is 21% under measured ones, and DD-PBE0's and HISS's are 8 to 9% over.", "cell": {"name": "cell 3", "atoms": "In12 Ga12 Zn48 O84", "side_Å": 12.46, "film's_density_g/cm³": 5.7, "defects_per_cm³": "5e+20"}, "table_in_r²SCAN": {"columns": "the O that was taken out and its metals; after a plain relaxation, the O whose place is vacant, the furthest move of an atom in Å and the energy; and the energy of the lowest minimum that was found with the first O's place vacant. Energies are in eV, over the table's lowest.", "rows": ["72 InZn3 72 0.7 1.44 1.44", "73 InGaZn2 73 1.3 0.98 0.84", "74 InGaZn2 93 2.7 1.00 1.18", "75 GaZn3 75 0.4 1.05 1.05", "76 GaZn3 76 0.5 1.29 1.29", "77 InGaZn2 134 2.8 1.36 3.46", "78 InGa2Zn 101 2.4 1.03 0.80", "79 Zn4 79 1.0 1.69 1.67", "80 In2Zn2 80 1.2 1.44 1.27", "81 InZn3 81 1.2 0.25 0.25", "82 Zn4 82 0.7 1.76 1.65", "83 InGaZn 83 0.8 1.20 0.49", "84 InGaZn 84 0.8 1.23 0.89", "85 InGaZn 85 1.1 1.65 1.65", "86 Ga2Zn 86 1.1 0.53 0.25", "87 Zn4 87 0.6 1.48 1.27", "88 GaZn2 88 0.6 2.48 2.43", "89 GaZn3 89 0.4 1.41 1.02", "90 Zn4 90 0.9 1.95 1.49", "91 InGaZn 91 1.5 2.59 1.58", "92 Zn4 92 0.8 1.81 1.76", "93 In2Zn2 93 0.7 0.93 0.79", "94 InGaZn2 94 1.2 1.45 1.45", "95 In2GaZn 95 0.6 2.77 2.01", "96 InZn3 96 0.4 1.15 0.60", "97 InZn3 97 1.3 1.27 1.27", "98 InZn3 98 0.8 2.16 2.16", "99 GaZn2 99 0.7 1.73 1.66", "100 In2GaZn 100 1.2 0.36 0.00", "101 InZn3 101 0.7 0.76 0.67", "102 GaZn2 102 0.6 1.37 0.84", "103 InZn3 103 0.5 1.61 1.60", "104 InZn3 104 0.7 2.09 1.79", "105 In2Zn2 105 1.5 1.39 1.39", "106 Zn4 106 1.1 1.11 1.12", "107 In2Zn2 107 1.3 0.87 0.87", "108 In2GaZn 78 1.5 0.92 0.80", "109 InZn3 81 2.5 0.25 none", "110 In2GaZn 110 1.2 1.78 1.42", "111 Zn4 111 0.7 0.67 0.67", "112 GaZn3 112 0.7 2.06 1.63", "113 GaZn3 113 0.9 2.06 1.46", "114 Ga2Zn2 114 0.6 2.07 1.60", "115 Ga2Zn 115 0.6 2.23 2.06", "117 InGaZn 117 0.8 1.74 1.58", "118 In2Zn2 118 0.6 0.94 0.64", "119 Zn4 119 1.1 0.78 0.75", "120 Zn4 120 0.6 1.66 1.66", "121 GaZn2 121 1.1 0.99 0.23", "122 InZn3 122 0.7 0.81 0.42", "123 InZn3 123 1.4 1.27 1.14", "124 In2Zn2 124 0.7 2.51 2.46", "125 GaZn3 125 0.6 2.20 1.97", "126 InGaZn2 126 1.5 1.33 1.33", "127 InGaZn 146 2.3 1.05 1.82", "128 InZn3 128 0.6 1.19 1.19", "130 Zn4 130 0.8 2.24 2.24", "131 GaZn2 131 0.8 1.71 1.71", "132 InGaZn 132 1.1 2.24 2.24", "133 Ga2Zn 133 0.8 2.31 2.25", "134 InZn2 134 0.8 1.36 1.36", "135 GaZn3 135 1.1 1.07 1.07", "136 Ga3 93 2.7 0.93 none", "137 InGaZn 121 1.6 0.88 1.94", "138 GaZn3 138 0.8 1.31 1.20", "139 InZn3 139 1.2 1.03 1.03", "140 Zn4 140 1.2 0.54 0.49", "141 Zn4 141 0.8 1.06 1.02", "142 In2GaZn 142 1.1 0.80 0.80", "143 InGaZn2 143 1.7 0.76 0.69", "144 InZn3 144 0.5 1.89 1.71", "145 GaZn2 86 1.9 0.80 none", "146 InZn3 81 1.6 0.41 0.56", "147 In2Zn2 147 0.8 1.55 1.55", "148 In3Zn 148 1.2 0.90 0.48", "149 InZn3 149 1.0 1.89 1.89", "150 InZn3 81 2.4 0.44 2.17", "151 Zn4 151 0.8 1.43 1.43", "152 In2Zn 152 0.6 1.59 1.20", "153 GaZn3 153 0.4 1.85 1.85", "154 Zn4 154 0.9 0.88 0.75", "155 InZn3 155 1.0 1.95 1.77"], "after_a_plain_relaxation": {"mean_eV": 1.38, "standard_deviation_eV": 0.58, "mean_by_metals_eV": {"InGaZn2": "1.15 at 6 sites", "InZn3": "1.21 at 18 sites", "In2GaZn": "1.33 at 5 sites", "Zn4": "1.36 at 14 sites", "In2Zn2": "1.38 at 7 sites", "GaZn2": "1.51 at 6 sites", "InGaZn": "1.57 at 8 sites", "GaZn3": "1.59 at 9 sites", "Ga2Zn": "1.69 at 3 sites"}}}, "O_whose_plain_relaxation_failed_or_spanned_the_cell": {"InGaZn2": 1, "Ga2Zn": 1}, "cell's_gap_eV": {"r²SCAN": 1.22, "HSE06": 2.38, "DD-PBE0": 3.29, "HISS": 3.27, "HSE06, relaxed": 2.44}, "lowest_at_charge_+2": [{"site": "O 100 (In2GaZn)", "its_metals_in_the_perfect_film_(and_how_many_O_each_has)": "Ga at 1.89 Å (4 O), Zn at 2.02 Å (4 O), In at 2.32 Å (6 O), In at 2.37 Å (5 O)", "film's_change": {"furthest_move": "O by 1.56 Å", "move_over_0.5_Å": "3 O, 1 Ga and 1 Zn", "bonds_broken": "4 Zn–O", "bonds_made": "1 In–O, 2 Ga–O and 1 Zn–O"}, "atoms_within_3.5_Å_xyz": "O -1.13 -0.71 -1.36; O 0.77 1.69 -0.74; Zn -0.99 -1.64 1.01; In -0.08 0.74 -2.35; In -0.19 2.52 0.86; O -2.07 1.56 1.16; O 1.29 -2.46 1.11; O -0.64 -1.02 2.76; O 2.11 0.34 2.14; Zn 2.65 1.35 -0.81; Ga 2.64 -1.15 1.18; In -3.03 0.48 -0.51; O 3.05 -0.53 -0.45; Ga -0.86 -2.41 -1.90; O -1.01 -3.10 -0.19; O -2.95 -1.01 1.07; O -2.08 1.68 -2.09", "formation_energy_eV": {"r²SCAN": 2.21, "HSE06": 2.4, "DD-PBE0": 3.2, "HISS": 3.3, "HSE06, relaxed": 2.46}}, {"site": "O 100 (In2GaZn)", "its_metals_in_the_perfect_film_(and_how_many_O_each_has)": "Ga at 1.89 Å (4 O), Zn at 2.02 Å (4 O), In at 2.32 Å (6 O), In at 2.37 Å (5 O)", "film's_change": {"furthest_move": "Ga by 1.21 Å", "move_over_0.5_Å": "1 Ga, 1 Zn and 2 O", "bonds_broken": "3 Zn–O", "bonds_made": "1 Ga–O and 1 Zn–O"}, "atoms_within_3.5_Å_xyz": "O 0.73 1.42 -0.62; Zn -0.97 -1.79 1.16; In -0.02 0.73 -2.39; In -0.21 2.52 0.85; O -2.12 1.63 1.22; O 1.27 -2.46 1.11; O -0.63 -1.01 2.81; Zn 2.64 1.33 -0.80; O 2.12 0.32 2.19; Ga 2.63 -1.15 1.20; O -1.16 -2.88 -0.34; O -1.20 -0.85 -2.79; O 3.09 -0.54 -0.42; O -2.01 1.63 -1.91; O -2.92 -0.98 1.05; In -3.18 0.59 -0.40; Ga -0.79 -2.44 -2.07", "formation_energy_eV": {"r²SCAN": 2.32, "HSE06": 2.46, "DD-PBE0": 3.26, "HISS": 3.33, "HSE06, relaxed": 2.53}}], "lowest_at_charge_0,_from_204_starts": [{"site": "O 101 (InZn3)", "trapped_electrons": {"of_the_highest_filled_level": "In with 3 O has 26% (and gains 0.85 e), Zn with 3 O has 12% (and gains 0.23 e)", "closest_of_those_metals": "In–Zn at 2.63 Å, against 3.28 in the perfect film"}, "film's_change": {"furthest_move": "In by 0.79 Å", "move_over_0.5_Å": "1 In and 1 Zn", "bonds_broken": "1 In–O"}, "atoms_within_3.5_Å_xyz": "In 1.20 0.53 -0.24; Zn -0.08 0.33 2.05; O -1.90 -0.93 -1.05; Zn 1.00 -2.09 -1.09; Zn -2.03 0.95 -1.30; O 1.33 -0.58 -2.24; Ga -2.42 -1.57 0.59; O -1.67 -0.95 2.25; O 0.46 -2.76 1.10; O 2.99 -0.15 0.99; O -0.65 1.62 -2.64; O 1.91 2.32 -1.02; O -0.41 2.22 2.30; O 1.07 -0.71 3.22", "formation_energy_eV": {"r²SCAN": 2.61, "HSE06": 2.38, "DD-PBE0": 2.42, "HISS": 2.67, "HSE06, relaxed": 2.38}}, {"site": "O 94 (InGaZn2)", "trapped_electrons": {"of_the_highest_filled_level": "Ga with 3 O has 14% (and gains 0.64 e), In with 5 O has 11% (and gains 0.53 e)", "closest_of_those_metals": "Ga–In at 2.63 Å, against 3.21 in the perfect film"}, "film's_change": {"furthest_move": "Ga by 0.37 Å"}, "atoms_within_3.5_Å_xyz": "Ga 0.45 -1.21 0.83; In 0.99 1.36 0.61; Zn -0.31 -1.23 -2.07; O -0.19 -2.38 -0.52; O -1.77 0.01 -1.91; Zn -1.96 1.65 -0.74; O -1.00 2.44 0.96; O 0.79 0.22 -2.96; O 2.17 -2.04 0.84; O 0.00 -1.89 2.49; O 1.11 2.71 -1.12; O -3.01 0.49 0.89; O 3.03 0.84 -0.65; Zn 2.11 1.51 -2.29", "formation_energy_eV": {"r²SCAN": 2.72, "HSE06": 2.49, "DD-PBE0": 2.53, "HISS": 2.83, "HSE06, relaxed": 2.49}}], "level_(+2/0)_from_the_conduction_edge_eV": {"r²SCAN": 0.2, "HSE06": -0.01, "DD-PBE0": -0.39, "HISS": -0.31, "HSE06, relaxed": -0.04}, "methods_agree_on_its_sign": false, "notes": ["The defect was undone at 65 minima of charge +2, and gains of up to 0.31 eV were added back at 7 of all 474."], "run_times": ["rough r²SCAN relaxations of a search, in our DFT code, 110 runs (155 atoms): 154 to 1,862 s each on 4 vCPUs (AMD EPYC, Intel Xeon).", "relaxations with a learned potential, and not DFT, 2 runs (155 atoms): 63 to 66 s each on one shared H100.", "anneals by molecular dynamics, and relaxations with a learned potential, and not DFT, 2 runs (155 atoms): 133 to 274 s each on one shared H100.", "r²SCAN single points at the search's sites, with the search for lower states, in our DFT code, 6 runs (155 atoms): 50 to 78 s each on one H200.", "r²SCAN relaxation and single point, in our DFT code, 2 runs (155 atoms): 475 to 483 s each on 8 vCPUs (Intel Xeon).", "single points in HSE06, DD-PBE0, HISS, with the search for lower states, in our DFT code, 3 runs (155 atoms): 41 to 55 s each on one H100.", "HSE06 relaxation and single point, in our DFT code, 2 runs (155 atoms): 332 to 542 s each on 16 vCPUs (AMD EPYC, Intel Xeon).", "single points in HSE06, DD-PBE0, HISS, with the search for lower states, in our DFT code (155 atoms): 908 s on 16 vCPUs (Intel Xeon).", "r²SCAN relaxation and single point, in our DFT code, 6 runs (155 to 156 atoms): 11 to 13 s each on one H200.", "single points in HSE06, DD-PBE0, HISS, with the search for lower states, in our DFT code, 16 runs (155 to 156 atoms): 34 to 47 s each on one H200.", "HSE06 relaxation and single point, in our DFT code, 7 runs (155 to 156 atoms): 18 to 24 s each on one H200.", "rough r²SCAN relaxations of a search, in our DFT code (156 atoms): 44 s on 8 vCPUs (AMD EPYC).", "single points in r²SCAN, HSE06, DD-PBE0, HISS, with the search for lower states, in our DFT code (156 atoms): 111 s on one H200.", "single points in HSE06, with the search for lower states, in our DFT code (156 atoms): 31 s on one H200.", "the whole cell's rough r²SCAN force constants, by finite differences, in our DFT code, 16 runs (155 atoms): 100 to 130 s each on one H200.", "r²SCAN relaxation and single point, in our DFT code (155 atoms): 12 s on one H100.", "r²SCAN saddle search and single point, in our DFT code, 9 runs (155 atoms): 12 to 13 s each on one H200.", "HSE06 saddle search and single point, in our DFT code, 10 runs (155 atoms): 21 to 31 s each on one H200.", "r²SCAN saddle search and single point, in our DFT code (155 atoms): 13 s on one H100.", "the whole cell's rough r²SCAN force constants, by finite differences, in our DFT code, 2 runs (155 atoms): 118 to 132 s each on one H100.", "the molecule O₂ in each method, in our DFT code (2 atoms): 50 s on one H200.", "r²SCAN saddle search and single point, in our DFT code (155 atoms): 170 s on 8 vCPUs (AMD EPYC).", "HSE06 saddle search and single point, in our DFT code (155 atoms): 26 s on one H100."]}